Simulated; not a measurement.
{"series": "Interstitials at the I2 stacking fault on (0 0 0 1) in hcp Co", "what_changes": "the guest", "about": "These values are gathered from the members' own records, and the series may have further members that aren't given here. A pair of members is compared in the methods that have both. The methods disagree on it if two put it in opposite orders, each by more than any stated margin, and it's otherwise too close to tell if one is within that margin. Signs are counted likewise. A percentage is null where the mean size is within the margin. Agreement between methods doesn't show that they're right.", "quantities": [{"quantity": "the segregation energy on the lowest site found in the fault's own layers, in eV", "methods_and_checks": ["Each energy is against a site far from the fault, and is negative where the fault binds the guest. These segregation energies haven't been checked against measurements."], "members": [{"member": "interstitial H"}, {"member": "interstitial He"}, {"member": "interstitial B"}, {"member": "interstitial C"}, {"member": "interstitial N"}, {"member": "interstitial O"}, {"member": "interstitial F"}]}]}